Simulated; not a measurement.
{"formula": "SrCu2GeS4", "space_group": "P3_221", "property": "point defect", "of": {"defect": "Cu vacancy"}, "method": {"name": "HSE06 supercell at one k-point, with the atoms held where r²SCAN left them after a search in PBEsol, and corrected for its size", "program": "VASP 6.6.1, with our DFT code for the band gap and the permittivities, and pydefect 0.10.1 for the correction", "known_error": "This sort of defect wasn't checked systematically, but donors' levels deeper than 0.1 eV were 0.3 eV from measured ones on average, and anion vacancies' 0.5 eV."}, "notes": ["A shallow level's depth isn't the hybrid's own, since the model takes its mass and permittivity from the study in r²SCAN.", "The remaining notes are on the crystal's structure and ground state.", "r²SCAN puts Cu's and Ag's filled d levels too high, so such a compound's gap is typically 0.6 to 1.1 eV too narrow, and can close."], "structure": {"cell": {"a": 6.138, "c": 15.208}, "sites": [["Sr", "3a", 0.4454, 0, "2/3"], ["Cu", "6c", 0.0752, 0.4237, 0.5782], ["Ge", "3b", 0.2854, 0, "1/6"], ["S", "6c", 0.0371, 0.5277, 0.948], ["S", "6c", 0.1022, 0.7674, 0.5022]], "relaxed_in": "r²SCAN", "starting_structure": "a measured one from the Crystallography Open Database"}, "values": {"host_band_gap_eV": 2.39, "stable_charges": [0, -1], "transition_levels": [{"charges": "0/-1", "above_valence_band_eV": 0.08, "below_conduction_band_eV": 2.31, "kind": "shallow acceptor"}]}, "ground_state": {"method": "r²SCAN", "program": "our DFT code", "energy_above_hull_meV_per_atom": 0, "magnetic_order": "none"}, "notes_on_the_results": {"notes": ["Charges from +1 to −1 were calculated, in a supercell of 72 atoms whose images lie 10.6 Å apart. There, at one mean-value k-point, away from Γ, VASP relaxed seven defect structures with PBEsol, and then, with r²SCAN, the best at each charge that the defect held. A relaxation stops, often at its first step in the second functional, once it is predicted to gain under 4 meV more in the first or 8 meV in the second, and that gain is counted. One that runs out of steps may have up to 50 meV left. The size correction (after Kumagai and Oba) uses a static permittivity of 10.7 to 11.0 by axis. Of two sites it is on the one that is lowest at a charge of −1, by 0.01 eV in PBEsol. Its other charges were started only there, and on another site its levels may differ.", "VASP then ran HSE06 on three of the defect's structures and on the perfect cell, with the atoms held. Those are the states that were stable in r²SCAN or might become so, and the hybrid hasn't tested any other charge. The valence-band top is the perfect cell's highest level, moved by r²SCAN's step from its k-point to the true top, and the gap of 2.4 eV is HSE06's by our DFT code.", "As the Fermi level rises through the gap, the defect's charge goes from 0 to −1. (0/−1) is shallow: no deeper state of its hole was found, and a hydrogen-like model with a calculated band mass of 0.72 free-electron masses binds it by roughly 0.081 eV. No positive state was found to be stable in the gap.", "Counting from the valence-band top, the study from r²SCAN's energies, in the same gap, has (0/−1) shallow, about 0.081 eV from the valence-band top by a hydrogen-like model.", "At a charge of −1, its 4 nearest S (at first 2.29 to 2.34 Å away) move by under 0.05 Å on average.", "The remaining notes are on the crystal's structure and ground state.", "The crystal's relaxation began in space group P3_2 with 24 atoms in the primitive cell, and ended within 0.03 Å of the higher symmetry of space group P3_221.", "An estimate puts this formula's other structure higher. It rests on a stored DFT result in ABINIT's r²SCAN, shifted by a fit to the scale of our DFT code's r²SCAN. Only the shift depends on a structure that a learned potential relaxed."]}, "run_times": {"this_property": ["Our DFT code, r²SCAN single point, 2 runs (24 atoms): 23 s (72 k-points) and 28 s (32 k-points) on 4 vCPUs.", "Our DFT code, HSE06 single point with band energies (24 atoms, 32 k-points, bands at 4 k-points): 4.4 min on 16 vCPUs (AMD EPYC).", "Our DFT code, r²SCAN single point with band energies (24 atoms, 50 k-points, bands at 4 k-points): 16 s on 16 vCPUs (AMD EPYC).", "Our DFT code, r²SCAN DFPT Γ-point phonons, permittivity and Born charges with their ground state (24 atoms, 36 k-points, further k-points of its own for the field's response): 4.0 min on 16 vCPUs (Intel Xeon).", "pydefect, finite-size charge corrections, 11 runs: 2 to 4 s each on 4 vCPUs, summing to 30 s.", "Its runs, timed or not, include those on the perfect crystal, and the semilocal search for the defect's structures."]}}